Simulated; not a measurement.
{"formula": "Ta3Nb6Mo", "space_group": "P2_1/m", "property": "Bader charges", "method": {"name": "r²SCAN, with Bader's analysis of the density", "program": "our DFT code", "known_error": "In our tests on over 100 crystals, our DFT code's and VASP's mean charges of an element differed by 0.01 e in the median, and by about 0.3 e at most, in perchlorates, where our DFT code's match a calculation with all the electrons."}, "notes": ["Sites are numbered by element in the order of the structure's list, and are given only where an element's atoms differ by 0.05 e or more.", "A Bader charge is not an oxidation state: in a salt it's usually smaller, and in an alloy it also counts how the atoms share the space.", "Our own script averages the atoms' charges, and gives any maximum of the density on a bond between two like atoms of a non-metal or metalloid to those atoms.", "Electrons between the atoms, as in an electride, count as an atom's unless the density has a maximum there.", "The values leave out spin–orbit coupling."], "values": {"mean_charges_e": {"Ta": -0.1, "Nb": 0.16, "Mo": -0.68}, "charges_of_unlike_sites_e": {"Ta1": -0.12, "Ta2": -0.13, "Ta3": -0.06, "Nb1": 0.15, "Nb2": 0.29, "Nb3": 0.11, "Nb4": 0.09, "Nb5": 0.29, "Nb6": 0.05}, "mean_basin_volumes_Å3": {"Ta": 18.8, "Nb": 17.0, "Mo": 19.1}}, "structure": {"cell": {"a": 8.051, "b": 4.638, "c": 9.862, "beta": 105.37}, "sites": [["Ta", "2e", 0.0472, 0.25, 0.3992], ["Ta", "2e", 0.2481, 0.25, 0.005], ["Ta", "2e", 0.855, 0.25, 0.8007], ["Nb", "2e", 0.1573, 0.25, 0.6972], ["Nb", "2e", 0.3558, 0.25, 0.308], ["Nb", "2e", 0.5477, 0.25, 0.8927], ["Nb", "2e", 0.6495, 0.25, 0.195], ["Nb", "2e", 0.7417, 0.25, 0.4994], ["Nb", "2e", 0.9477, 0.25, 0.1011], ["Mo", "2e", 0.4503, 0.25, 0.5998]], "relaxed_in": "r²SCAN", "starting_structure": "a calculated one from the Alexandria database"}, "ground_state": {"method": "r²SCAN", "program": "our DFT code", "energy_above_hull_meV_per_atom": 22, "magnetic_order": "none"}, "run_times": {"this_property": ["Our DFT code, r²SCAN single point with Bader charges (20 atoms, 240 k-points): 58 s on 16 vCPUs (Intel Xeon)."]}}